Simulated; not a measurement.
{"formula": "MgV2O6", "space_group": "C2/m", "property": "Raman spectrum", "method": {"name": "harmonic modes at Γ, from force constants, Born charges and Raman tensors by perturbation theory in r²SCAN, with Placzek's formula for a powder's areas at 532 nm and 300 K, off resonance", "program": "The DFT code, with our own scripts for the modes, their symmetries and their areas", "known_error": "In our tests on 40 insulators, half of 110 measured Raman lines were met within 1.4%, and nine in ten within 7%; the line of largest area was the one that is measured strongest in 8 of 10 crystals (whose spectra we took from memory), and no efficiency was set against a measured one."}, "notes": ["Strongest means of largest area. Widths aren't calculated, and a narrow line may stand taller.", "The remaining notes are on the crystal's structure and ground state.", "A real form can lie above another if it is made at high pressure or temperature. DFT can also misrank two forms, as r²SCAN puts rutile above anatase, and hcp Co above bcc.", "In our tests on thirteen oxides of pentavalent V, the gap in r²SCAN was from 13% narrower than the measured one to 30% wider, and more often wider."], "caution": "Some of these results are doubtful; see the notes after them.", "structure": {"cell": {"a": 9.326, "b": 3.44, "c": 6.784, "beta": 111.57}, "sites": [["Mg", "2a", 0, 0, 0], ["V", "4i", 0.1952, 0, 0.6596], ["O", "4i", 0.0417, 0, 0.7267], ["O", "4i", 0.3085, 0, 0.4364], ["O", "4i", 0.3489, 0, 0.8854]], "relaxed_in": "r²SCAN", "starting_structure": "a measured one from the Crystallography Open Database"}, "values": {"lines_allowed_by_symmetry": 12, "strongest_line_cm-1": 962, "strongest_line_percent_of_area": 26, "strongest_line_efficiency_1e-9_per_cm_per_sr": 960, "total_efficiency_1e-9_per_cm_per_sr": 3700, "lines": [{"frequency_cm-1": 158, "symmetry": "Ag", "area_percent_of_strongest": 65, "kinetic_energy_and_motion": "V 55%, O 45%"}, {"frequency_cm-1": 182, "symmetry": "Bg", "area_percent_of_strongest": 42, "kinetic_energy_and_motion": "V 73%, O 27%"}, {"frequency_cm-1": 278, "symmetry": "Bg", "area_percent_of_strongest": 26, "kinetic_energy_and_motion": "O 99%"}, {"frequency_cm-1": 325, "symmetry": "Bg", "area_percent_of_strongest": 28, "kinetic_energy_and_motion": "O 78%, V 22%"}, {"frequency_cm-1": 335, "symmetry": "Ag", "area_percent_of_strongest": 16, "kinetic_energy_and_motion": "O 82%, V 18%"}, {"frequency_cm-1": 447, "symmetry": "Ag", "area_percent_of_strongest": 27, "kinetic_energy_and_motion": "O 85%, V 15%"}, {"frequency_cm-1": 733, "symmetry": "Bg", "area_percent_of_strongest": 45, "kinetic_energy_and_motion": "O 95%; stretches V–O"}, {"frequency_cm-1": 962, "symmetry": "Ag", "area_percent_of_strongest": 100, "kinetic_energy_and_motion": "O 83%, V 17%; stretches V–O"}], "other_lines_cm-1": [203, 283, 530, 862], "optical_modes_by_where_symmetry_allows_them": {"Raman": "8Ag + 4Bg", "infrared": "4Au + 8Bu"}, "mean_electronic_permittivity": 4.67}, "measured": ["The measured highest Raman-active phonon that isn't an LO mode is 925 cm⁻¹, by Raman spectroscopy, on a powder (Vasić et al., Nanomaterials, 2022).", "A measured frequency includes anharmonicity, which a harmonic one leaves out, and a mode that the measurement doesn't see can lie higher."], "ground_state": {"method": "r²SCAN", "program": "dft", "energy_above_hull_meV_per_atom": 13, "magnetic_order": "none"}, "notes_on_the_results": {"notes": ["Of the 12 lines, 8 are described in full. What is described has about 90% of the area, and takes in the 8 strongest.", "With a least direct gap of only 3.01 eV in r²SCAN, the Raman strengths are rough, and in our test a gap of 1.2 eV gave ZnO the wrong strongest line. They grow fast as a gap narrows, so any error in the gap shows in them, and a laser of 2.33 eV that is near the real gap, or above it, gives other strengths, by resonance.", "A separate calculation of its harmonic spectrum, by frozen waves, found no imaginary mode at its own wavevectors.", "The remaining notes are on the crystal's structure and ground state.", "The crystal lies 13 meV per atom above another structure of this formula, one built by analogy with a form of NiV₂O₆, in space group C2/c."]}, "run_times": {"this_property": ["r²SCAN DFPT Γ-point phonons, permittivity and Born charges with their ground state (9 atoms, 108 k-points, 160-point k-mesh for the field's response in a reduced basis): 2.5 min on 16 vCPUs (AMD EPYC).", "r²SCAN DFPT Raman tensors and χ⁽²⁾ with their ground state (9 atoms, 75 k-points, 256-point k-mesh for the field's response in a reduced basis): 5.2 min on 16 vCPUs (Intel Xeon).", "Together these used 2.1 vCPU-hours."]}}